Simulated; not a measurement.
{"formula": "TiTa3B8", "space_group": "P6/mmm", "property": "electric field gradients and quadrupole couplings", "method": {"name": "r²SCAN", "program": "dft", "known_error": "In our tests on 74 crystals, 83 quadrupole couplings of various elements lay typically 10% from the measured ones, and within 25% four times in five, though small ones can be far off."}, "notes": ["The gradients are for atoms at rest. Vzz is the tensor's principal value of largest size. A coupling is the size of eQVzz/h, for the isotope's tabulated quadrupole moment Q (Stone, IAEA, INDC(NDS)-0833, 2021). A site's number counts its element's sites in the structure's order.", "Spin–orbit coupling is left out, which can move the gradients at and beside Ta. In our tests it moved some heavy elements' by next to nothing, and Bi's in Bi₂Se₃ by over half."], "caution": "Some of these results are doubtful; see the notes after them.", "structure": {"cell": {"a": 3.078, "c": 13.107}, "sites": [["Ti", "1a", 0, 0, 0], ["Ta", "1b", 0, 0, 0.5], ["Ta", "2e", 0, 0, 0.2486], ["B", "4h", "1/3", "2/3", 0.1203], ["B", "4h", "1/3", "2/3", 0.3736]], "relaxed_in": "r²SCAN", "starting_structure": "a calculated one, made by putting other elements into a structure from the Materials Project or the Crystallography Open Database and relaxing it with the learned potential PET-OMat"}, "values": {"sites": {"Ti": {"Vzz_1e21_V_per_m2": 2.21, "asymmetry": 0.0, "isotope": "49Ti", "quadrupole_coupling_size_MHz": 13.2, "highest_NQR_line_MHz": 2.83}, "Ta1": {"Vzz_1e21_V_per_m2": 10.4, "asymmetry": 0.0, "isotope": "181Ta", "quadrupole_coupling_size_MHz": 794, "highest_NQR_line_MHz": 170}, "Ta2": {"Vzz_1e21_V_per_m2": 9.1, "asymmetry": 0.0, "isotope": "181Ta", "quadrupole_coupling_size_MHz": 698, "highest_NQR_line_MHz": 150}, "B1": {"Vzz_1e21_V_per_m2": 0.15, "asymmetry": 0.0, "Vzz_axis": "along c", "isotope": "11B", "quadrupole_coupling_size_MHz": 0.146, "highest_NQR_line_MHz": 0.073}, "B2": {"Vzz_1e21_V_per_m2": 0.02}}}, "ground_state": {"method": "r²SCAN", "program": "dft", "energy_above_hull_meV_per_atom": 39, "magnetic_order": "none"}, "notes_on_the_results": {"notes": ["At B1, a coarser mesh of k-points changes the gradient by 8%.", "By Löwdin's projections, B1's p orbital along the axis of Vzz holds 0.92 electrons, and the two across it 0.86 each on average; B2's p orbital along the axis of Vzz holds 0.93 electrons, and the two across it 0.85 each on average. These counts move charge from anions to cations, so they compare only between sites with like neighbours, and to about 0.03 electron. In our tests an imbalance of under 0.2 electron followed the gradient poorly.", "At Ti, Ta1 and Ta2, a coarser mesh of k-points may change the gradient by up to a quarter, or by 0.04 × 10²¹ V/m² where it is small.", "At B2 the asymmetry comes out as 0.00, with Vzz along c, and 11B's coupling and highest NQR line as 0.016 and 0.008 MHz. Only Vzz is given as a value, and it shows only that the gradient is near zero, since in a metal so small a one may be mostly the k-mesh's noise."]}, "run_times": {"this_property": ["r²SCAN single point with electric field gradients (12 atoms, 2,205 k-points): 6 s on 16 vCPUs (AMD EPYC).", "r²SCAN single point with electric field gradients (12 atoms, 1,024 k-points): 12 s on 4 vCPUs (AMD EPYC).", "r²SCAN single point (12 atoms, 1,024 k-points): 15 s on 4 vCPUs (AMD EPYC).", "Together these used 3.4 vCPU-minutes."]}}